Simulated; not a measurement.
{"formula": "Ti5Ir6Zn", "space_group": "Immm", "property": "plasma frequency and Fermi velocity", "method": {"name": "r²SCAN", "program": "The DFT code and BoltzTraP2 26.3.1", "known_error": "In our tests on 28 metals, its plasma frequencies missed the measured ones by 13% in the median and were mostly too high, most of all in the magnets Fe and FeSn, at 1.7 and 2.6 times the measured."}, "notes": ["BoltzTraP2 interpolated the bands from 192 irreducible k-points. The sums over the Fermi surface are at 300 K, without spin–orbit coupling. The plasma frequency is Drude's, unscreened. All electrons are taken to have one mean free path λ, which isn't calculated. Correlations that make electrons heavier are left out."], "values": {"plasma_frequency_eV": 4.0, "rms_fermi_velocity_1e5_m_per_s": 3.48, "resistivity_times_mean_free_path_1e-16_ohm_m2": 12.4, "lowest_plasma_frequency_eV": 2.58, "highest_plasma_frequency_eV": 5.77, "resistivity_times_mean_free_path_along_best_axis_1e-16_ohm_m2": 6.21, "resistivity_times_mean_free_path_along_worst_axis_1e-16_ohm_m2": 27.6}, "structure": {"cell": {"a": 4.148, "b": 6.809, "c": 12.435}, "sites": [["Ti", "2a", 0, 0, 0], ["Ti", "4i", 0, 0, 0.3353], ["Ti", "4j", 0.5, 0, 0.1627], ["Ir", "4h", 0, 0.2462, 0.5], ["Ir", "8l", 0, 0.2536, 0.1681], ["Zn", "2d", 0.5, 0, 0.5]], "relaxed_in": "r²SCAN", "starting_structure": "a calculated one from the Alexandria database"}, "ground_state": {"method": "r²SCAN", "program": "dft", "energy_above_hull_meV_per_atom": 24, "magnetic_order": "none"}, "notes_on_the_results": {"notes": ["The plasma frequency is 5.77 eV along b, 2.84 along a and 2.58 along c, with a root mean square of 4.00. On their own k-mesh, these sums have 0.74 states per eV and atom at the Fermi level.", "The resistivity times λ is 6.21 × 10⁻¹⁶ Ω m² along b, 22.3 along a and 27.6 along c, with a harmonic mean of 12.4."]}, "run_times": {"this_property": ["r²SCAN single point with band energies, 3 runs (12 atoms, 240 k-points): from 11 s (bands at 93 k-points) to 19 s (bands at 320 k-points) on 16 vCPUs (AMD EPYC), summing to 45 s.", "BoltzTraP2, band interpolation and Boltzmann transport, 2 runs (12 atoms, 8 bands): 6 s (93 irreducible k-points) and 6 s (192 irreducible k-points) on 4 vCPUs (AMD EPYC).", "Together these used 13 vCPU-minutes."]}}